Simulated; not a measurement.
{"fragment": "BH2", "formula": "BH2", "covered_by": "Cl*, 8 in the cell, or 7.2 a nm²", "face": "Mo(321)", "about": "Part of a network of reactions for the thermal atomic layer deposition of Mo on itself. The slab was cut from the crystal at rev-vdW-DF2's lattice (a = 3.149 Å), and is 8.2 Å thick, with its lowest 45% of atoms held. It has narrow (110) terraces, between close-packed steps. In rev-vdW-DF2's tests of this slab with Cl, CO and an adatom, a finer k-mesh than the energies' moved an energy of adsorption by up to 0.02 eV (0.9%), a wider cell (where the site was the same) by 0.010 eV (0.5%), and more held layers by 0.007 eV (0.4%), where the percentages are of those energies' mean size.", "method": "Plane-wave PAW DFT in our DFT code. rev-vdW-DF2 made the structures and vibrations, from starts that learned potentials proposed, and r²SCAN+rVV10, optB88-vdW and RPBE are single points on those structures. optB88-vdW is close kin to rev-vdW-DF2, so their agreement shows little. RPBE has no dispersion, so it binds large fragments too weakly, to the slab and to each other. A star marks what is adsorbed. Energies are electronic, with no zero-point energy unless they say so. PET-MAD ran with D3 dispersion. The slab is Mo66, with its lowest 30 atoms held, in a cell of 1.11 nm² by 22.5 Å, with a dipole correction. Its k-mesh is 2×2 shifted for structures and 3×3 for energies, which are extrapolated from a Gaussian smearing of 0.2 eV. Each energy had a search for lower electronic states. rev-vdW-DF2's also tested for a magnet, and the other methods have spin only where it found one. In a bond or a structure the slab's atoms are marked (s) and the layer's (l), and z is from the slab's highest atom under the layer alone. Atoms count as bonded within 1.22 times the sum of their covalent radii plus 0.1 Å, and hollows of different stacking aren't told apart. Wavenumbers are with the slab held still, so by the reduced mass the stretch of a bond to one of its atoms is too low, by up to about half where that atom is much the lighter. The layer is held still too, so the stretch of a heavy atom's bond to one of its light atoms can be several times too low. The layer's copies are spectators, and whatever the equation names is added to them. Every structure has that same count, which stay whole on the slab but are arranged anew, and its energy is taken against the layer alone, as its own search arranged it, which needn't be the lowest way. What is added can squeeze the spectators into the rest of a small cell, which can cost more than on a wide face at this coverage. Only a metal atom that is added, bare or in a complex, may bond to spectators, and not if one of its ligands is their like. Any other bond to one counts as another species, and so as another step. Whether such a layer would form, or last at a process's temperature, isn't tested here.", "the_layer_alone_in_rev-vdW-DF2": {"copies_by_their_bonds": {"Cl to 2 Mo": 5, "Cl to 3 Mo": 3}}, "known_errors": ["Against 9 binding energies of H, O and small molecules on Ru, Rh and Ir, derived from measurements, the mean absolute error was 0.33 eV (29% of the mean size) in rev-vdW-DF2, 0.49 (43%) in r²SCAN+rVV10, 0.33 (29%) in optB88-vdW and 0.29 (25%) in RPBE. In rev-vdW-DF2, all of them were too strong. RPBE's error is mostly that of NH₃ and two alkanes, which it binds too weakly or not at all. In rev-vdW-DF2, 7 differences between them of over 0.2 eV (0.61 on average) were 25% off, and 100% had the right sign. So rev-vdW-DF2 missed our pass mark (0.2 eV and 25%, with differences under 50% off and 85% right in sign). Trends between faces are barely tested. No measured case had a halogen, a precursor or a large ligand, or was on Mo or a compound.", "That check is of clean faces. Among spectators only two values were checked, water's binding among O on Ru and CO's barrier to burning among O on Rh (with 0.44 of a layer, against the measured 0.5), and the mean absolute error was 0.18 eV (20% of the mean size) in rev-vdW-DF2, 0.33 (37%) in r²SCAN+rVV10, 0.18 (21%) in optB88-vdW and 0.27 (30%) in RPBE. These are too few for a pass.", "A lower arrangement may exist. A fragment that is no step's reactant has seldom had such a start.", "Of 161 random states and tops on covered faces, a search twice as long from another seed found one lower by over 0.1 eV for 29 (18%), by 1.12 eV at most, and only a higher one for 25. It found one for 1 of the 2 that had none.", "In 14 random cases with no spin in the narrower cells, VASP's r²SCAN+rVV10 gave the saddles' heights over their two ends within 0.008 eV of this program's on average (1.0% of their mean size), and 0.04 eV at worst."], "search": "The learned potential PET-MAD relaxed 68 starts, and then 48 changes to the lowest. Some were set aside, as it bonded to a spectator (11 starts); it broke up (1 start); a spectator rose out of contact with the slab (1 start). Another learned potential relaxed the lowest again. DFT relaxed 3 of the proposed structures.", "reaction": "BH3(g) → BH2* + 0.5 H2(g)", "its_energy_eV": {"covered": {"rev-vdW-DF2": -2.26, "r²SCAN+rVV10": -2.48, "optB88-vdW": -1.98, "RPBE": -1.54, "range": "0.94 eV, 46% of their mean size (0.50 eV without RPBE)", "signs": "agree"}, "clean": {"rev-vdW-DF2": -2.75, "r²SCAN+rVV10": -2.96, "optB88-vdW": -2.54, "RPBE": -2.3}}, "rise_from_the_clean_face_eV": {"rev-vdW-DF2": 0.49, "r²SCAN+rVV10": 0.47, "optB88-vdW": 0.56, "RPBE": 0.77, "range": "0.30 eV, 52% of their mean size (0.09 eV without RPBE)", "signs": "agree"}, "in_rev-vdW-DF2": {"bonded": "B to 4 Mo; H to 1 Mo (×2)", "bonded_on_the_clean_face": "B to 4 Mo; H to 1 Mo (×2)", "bonds_to_the_slab_Å": {"B1–Mo(s)": [2.23, 2.28, 2.34, 2.41], "H2–Mo(s)": [1.94], "H3–Mo(s)": [1.93]}, "own_bonds_Å": {"B1–H2": 1.28, "B1–H3": 1.29}, "bader_charge_e": -0.71, "bader_charges_e": {"B1": 0.28, "H2": -0.5, "H3": -0.5}, "work_function_eV": {"the_layer_alone": 5.08, "with_it": 4.91}, "wavenumbers_cm-1": "265 451 457 492 565 1041 1359 1894 1926", "to_the_nearest_spectators_Å": ["H2–Cl(l) 2.79", "H3–Cl(l) 3.22", "H2–Cl(l) 3.46"], "structure_Å": "B1 0.00 0.00 0.15; H2 -0.66 -0.48 1.14; H3 0.98 0.53 0.81; Mo(s) 0.71 -1.38 -1.69; Mo(s) -1.33 0.50 -1.71; Mo(s) 1.66 1.04 -0.92; Mo(s) -1.21 -1.93 -0.03; Cl(l) 0.16 -3.03 1.94; Cl(l) 3.33 2.37 2.02; Cl(l) -3.74 0.94 1.86"}, "run_times": ["a search for a fragment's layers with the learned potential PET-MAD (84 atoms): 1,745 s on 16 vCPUs (AMD EPYC).", "anneals by molecular dynamics, and relaxations with a learned potential, and not DFT (74 atoms): 164 s on one shared H100.", "relaxations with a learned potential, and not DFT, 2 runs (74 to 77 atoms): 1 s each on one shared H100.", "rev-vdW-DF2 relaxation of a slab in our DFT code, 8 runs (74 to 77 atoms): 69 to 217 s each on 16 vCPUs (AMD EPYC, Intel Xeon).", "rev-vdW-DF2 single point on a slab in our DFT code, with a search for lower electronic states, 4 runs (74 to 77 atoms): 55 to 833 s each on 16 vCPUs (AMD EPYC, Intel Xeon).", "a search for a fragment's poses with the learned potential PET-MAD (69 atoms): 102 s on 16 vCPUs (AMD EPYC).", "a search for a fragment's poses among spectators with the learned potential PET-MAD (77 atoms): 388 s on 16 vCPUs (Intel Xeon).", "r²SCAN+rVV10 single point on a slab in our DFT code, with a search for lower electronic states, 2 runs (74 to 77 atoms): 118 to 205 s each on 16 vCPUs (AMD EPYC).", "optB88-vdW single point on a slab in our DFT code, with a search for lower electronic states, 2 runs (74 to 77 atoms): 62 to 68 s each on 16 vCPUs (AMD EPYC, Intel Xeon).", "RPBE single point on a slab in our DFT code, with a search for lower electronic states, 2 runs (74 to 77 atoms): 38 to 41 s each on 16 vCPUs (AMD EPYC).", "rev-vdW-DF2 force constants of an adsorbate by finite differences in our DFT code (77 atoms): 246 s on 16 vCPUs (AMD EPYC)."]}